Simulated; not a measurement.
{"series": "Core levels of the products of the adsorption of GaMe3 on α-cristobalite SiO₂(101)", "what_changes": "how the surface is ended", "about": "These values are gathered from the members' own records, and the series may have further members that aren't given here. A pair of members is compared in the methods that have both. The methods disagree on it if two put it in opposite orders, each by more than any stated margin, and it's otherwise too close to tell if one is within that margin. Signs are counted likewise. A percentage is null where the mean size is within the margin. Agreement between methods doesn't show that they're right.", "quantities": [{"quantity": "Ga 2p3/2 binding energy from the clean face's vacuum level, in eV", "methods_and_checks": ["Plane-wave PAW DFT in VASP 6.6.1, as the difference of total energies with and without a core hole, corrected on a surface for the hole's periodic images. Each functional takes the same structure, which r²SCAN+rVV10 in our DFT code relaxed, mostly from a learned potential's proposal. Each element's binding energies are tied to one measured line, so the functionals' agreement on their size shows little, and it's their changes between members that test them. The runs have a frozen core, and on our test molecules r²SCAN's 2p shifts of Al, Si, P and S were on average 6 to 7% larger than all-electron PySCF's, by up to 0.6 eV, and some metals' were off by as large a share or more. A small shift whose initial- and final-state parts nearly cancel can be off by a larger one. A member with unlike atoms of an element gives the sort that its note names. Unless the quantity names an element, that atom can be of another element from one member to the next, as the one that binds comes first. Outside metals each face has its own zero, its vacuum level, so a change of binding energy between faces includes that of their potentials, and spectra wouldn't show it as it stands. Members can differ in their site and coverage, and their own records have the known errors."], "members": [{"member": "α-cristobalite SiO₂(101) with 4.9 Cl per nm²", "note": "2p3/2 of Ga in C2H6Ga, bonded to 2 C, and to Cl of the surface; its sort is unchecked against measurements", "r²SCAN": 1123.46, "HSE06": 1123.48, "PBEsol": 1123.26}, {"member": "α-cristobalite SiO₂(101) with 4.9 OCH₃ per nm²", "note": "2p3/2 of Ga in C2H6Ga, bonded to 2 C, and to O of the surface; its sort is unchecked against measurements", "r²SCAN": 1121.91, "HSE06": 1121.94, "PBEsol": 1121.77}], "agreement": {"margin": 0.1, "all methods": {"on_each_member's_sign": {"agree": 2, "disagree": 0}, "on_each_pair's_order": {"agree": 1, "disagree": 0}}, "HSE06 against r²SCAN": {"on_each_member's_sign": {"agree": 2, "disagree": 0}, "on_each_pair's_order": {"agree": 1, "disagree": 0}, "mean_difference": 0.025, "mean_absolute_difference_as_percent_of_the_mean_size": 0.0, "mean_absolute_difference_in_changes_between_members_as_percent_of_their_mean_size": 0.6}, "PBEsol against r²SCAN": {"on_each_member's_sign": {"agree": 2, "disagree": 0}, "on_each_pair's_order": {"agree": 1, "disagree": 0}, "mean_difference": -0.17, "mean_absolute_difference_as_percent_of_the_mean_size": 0.0, "mean_absolute_difference_in_changes_between_members_as_percent_of_their_mean_size": 3.9}}}, {"quantity": "shift from free GaMe3's Ga bonded to 3 C, in eV", "methods_and_checks": ["Plane-wave PAW DFT in VASP 6.6.1, as the difference of total energies with and without a core hole, corrected on a surface for the hole's periodic images. Each functional takes the same structure, which r²SCAN+rVV10 in our DFT code relaxed, mostly from a learned potential's proposal. Each element's binding energies are tied to one measured line, so the functionals' agreement on their size shows little, and it's their changes between members that test them. The runs have a frozen core, and on our test molecules r²SCAN's 2p shifts of Al, Si, P and S were on average 6 to 7% larger than all-electron PySCF's, by up to 0.6 eV, and some metals' were off by as large a share or more. A small shift whose initial- and final-state parts nearly cancel can be off by a larger one. A member with unlike atoms of an element gives the sort that its note names. Unless the quantity names an element, that atom can be of another element from one member to the next, as the one that binds comes first. Outside metals each face has its own zero, its vacuum level, so a change of binding energy between faces includes that of their potentials, and spectra wouldn't show it as it stands. Members can differ in their site and coverage, and their own records have the known errors."], "members": [{"member": "α-cristobalite SiO₂(101) with 4.9 Cl per nm²", "note": "2p3/2 of Ga in C2H6Ga, bonded to 2 C, and to Cl of the surface; counted from free GaMe3's Ga bonded to 3 C; its sort is unchecked against measurements", "r²SCAN": 0.3, "HSE06": 0.33, "PBEsol": 0.18}, {"member": "α-cristobalite SiO₂(101) with 4.9 OCH₃ per nm²", "note": "2p3/2 of Ga in C2H6Ga, bonded to 2 C, and to O of the surface; counted from free GaMe3's Ga bonded to 3 C; its sort is unchecked against measurements", "r²SCAN": -1.25, "HSE06": -1.22, "PBEsol": -1.3}], "agreement": {"margin": 0.1, "all methods": {"on_each_member's_sign": {"agree": 2, "disagree": 0}, "on_each_pair's_order": {"agree": 1, "disagree": 0}}, "HSE06 against r²SCAN": {"on_each_member's_sign": {"agree": 2, "disagree": 0}, "on_each_pair's_order": {"agree": 1, "disagree": 0}, "mean_difference": 0.03, "mean_absolute_difference_as_percent_of_the_mean_size": 3.9, "mean_absolute_difference_in_changes_between_members_as_percent_of_their_mean_size": 0.0}, "PBEsol against r²SCAN": {"on_each_member's_sign": {"agree": 2, "disagree": 0}, "on_each_pair's_order": {"agree": 1, "disagree": 0}, "mean_difference": -0.085, "mean_absolute_difference_as_percent_of_the_mean_size": 11.0, "mean_absolute_difference_in_changes_between_members_as_percent_of_their_mean_size": 4.5}}}, {"quantity": "C 1s binding energy from the clean face's vacuum level, in eV", "methods_and_checks": ["Plane-wave PAW DFT in VASP 6.6.1, as the difference of total energies with and without a core hole, corrected on a surface for the hole's periodic images. Each functional takes the same structure, which r²SCAN+rVV10 in our DFT code relaxed, mostly from a learned potential's proposal. Each element's binding energies are tied to one measured line, so the functionals' agreement on their size shows little, and it's their changes between members that test them. The runs have a frozen core, and on our test molecules r²SCAN's 2p shifts of Al, Si, P and S were on average 6 to 7% larger than all-electron PySCF's, by up to 0.6 eV, and some metals' were off by as large a share or more. A small shift whose initial- and final-state parts nearly cancel can be off by a larger one. A member with unlike atoms of an element gives the sort that its note names. Unless the quantity names an element, that atom can be of another element from one member to the next, as the one that binds comes first. Outside metals each face has its own zero, its vacuum level, so a change of binding energy between faces includes that of their potentials, and spectra wouldn't show it as it stands. Members can differ in their site and coverage, and their own records have the known errors."], "members": [{"member": "α-cristobalite SiO₂(101) with 4.9 Cl per nm²", "note": "1s of C in CH3, bonded to 3 H, and to Si of the surface; its sort is unchecked against measurements", "r²SCAN": 289.63, "HSE06": 289.67, "PBEsol": 289.63}, {"member": "α-cristobalite SiO₂(101) with 4.9 OCH₃ per nm²", "note": "1s of C in CH3, bonded to 3 H, and to C of the surface; its sort is unchecked against measurements", "r²SCAN": 289.37, "HSE06": 289.38, "PBEsol": 289.35}], "agreement": {"margin": 0.1, "all methods": {"on_each_member's_sign": {"agree": 2, "disagree": 0}, "on_each_pair's_order": {"agree": 1, "disagree": 0}}, "HSE06 against r²SCAN": {"on_each_member's_sign": {"agree": 2, "disagree": 0}, "on_each_pair's_order": {"agree": 1, "disagree": 0}, "mean_difference": 0.025, "mean_absolute_difference_as_percent_of_the_mean_size": 0.0, "mean_absolute_difference_in_changes_between_members_as_percent_of_their_mean_size": 11.5}, "PBEsol against r²SCAN": {"on_each_member's_sign": {"agree": 2, "disagree": 0}, "on_each_pair's_order": {"agree": 1, "disagree": 0}, "mean_difference": -0.01, "mean_absolute_difference_as_percent_of_the_mean_size": 0.0, "mean_absolute_difference_in_changes_between_members_as_percent_of_their_mean_size": 7.7}}}, {"quantity": "shift from free GaMe3's C bonded to 3 H and Ga, in eV", "methods_and_checks": ["Plane-wave PAW DFT in VASP 6.6.1, as the difference of total energies with and without a core hole, corrected on a surface for the hole's periodic images. Each functional takes the same structure, which r²SCAN+rVV10 in our DFT code relaxed, mostly from a learned potential's proposal. Each element's binding energies are tied to one measured line, so the functionals' agreement on their size shows little, and it's their changes between members that test them. The runs have a frozen core, and on our test molecules r²SCAN's 2p shifts of Al, Si, P and S were on average 6 to 7% larger than all-electron PySCF's, by up to 0.6 eV, and some metals' were off by as large a share or more. A small shift whose initial- and final-state parts nearly cancel can be off by a larger one. A member with unlike atoms of an element gives the sort that its note names. Unless the quantity names an element, that atom can be of another element from one member to the next, as the one that binds comes first. Outside metals each face has its own zero, its vacuum level, so a change of binding energy between faces includes that of their potentials, and spectra wouldn't show it as it stands. Members can differ in their site and coverage, and their own records have the known errors."], "members": [{"member": "α-cristobalite SiO₂(101) with 4.9 Cl per nm²", "note": "1s of C in CH3, bonded to 3 H, and to Si of the surface; counted from free GaMe3's C bonded to 3 H and Ga; its sort is unchecked against measurements", "r²SCAN": 0.06, "HSE06": 0.07, "PBEsol": -0.05}, {"member": "α-cristobalite SiO₂(101) with 4.9 OCH₃ per nm²", "note": "1s of C in CH3, bonded to 3 H, and to C of the surface; counted from free GaMe3's C bonded to 3 H and Ga; its sort is unchecked against measurements", "r²SCAN": -0.2, "HSE06": -0.21, "PBEsol": -0.32}], "agreement": {"margin": 0.1, "all methods": {"on_each_member's_sign": {"agree": 1, "disagree": 0, "too_close_to_tell": 1}, "on_each_pair's_order": {"agree": 1, "disagree": 0}}, "HSE06 against r²SCAN": {"on_each_member's_sign": {"agree": 1, "disagree": 0, "too_close_to_tell": 1}, "on_each_pair's_order": {"agree": 1, "disagree": 0}, "mean_difference": 0.0, "mean_absolute_difference_as_percent_of_the_mean_size": 7.7, "mean_absolute_difference_in_changes_between_members_as_percent_of_their_mean_size": 7.7}, "PBEsol against r²SCAN": {"on_each_member's_sign": {"agree": 1, "disagree": 0, "too_close_to_tell": 1}, "on_each_pair's_order": {"agree": 1, "disagree": 0}, "mean_difference": -0.115, "mean_absolute_difference_as_percent_of_the_mean_size": 88.5, "mean_absolute_difference_in_changes_between_members_as_percent_of_their_mean_size": 3.8}}}, {"quantity": "shift from the substrate's own line, of a surface atom that the species has changed, in eV", "methods_and_checks": ["Plane-wave PAW DFT in VASP 6.6.1, as the difference of total energies with and without a core hole, corrected on a surface for the hole's periodic images. Each functional takes the same structure, which r²SCAN+rVV10 in our DFT code relaxed, mostly from a learned potential's proposal. Each element's binding energies are tied to one measured line, so the functionals' agreement on their size shows little, and it's their changes between members that test them. The runs have a frozen core, and on our test molecules r²SCAN's 2p shifts of Al, Si, P and S were on average 6 to 7% larger than all-electron PySCF's, by up to 0.6 eV, and some metals' were off by as large a share or more. A small shift whose initial- and final-state parts nearly cancel can be off by a larger one. A member with unlike atoms of an element gives the sort that its note names. Unless the quantity names an element, that atom can be of another element from one member to the next, as the one that binds comes first. Outside metals each face has its own zero, its vacuum level, so a change of binding energy between faces includes that of their potentials, and spectra wouldn't show it as it stands. Members can differ in their site and coverage, and their own records have the known errors."], "members": [{"member": "α-cristobalite SiO₂(101) with 4.9 Cl per nm²", "note": "2p3/2 of surface Si bonded to 3 O, and to C of the species; its sort is unchecked against measurements", "r²SCAN": -0.87, "HSE06": -0.87, "PBEsol": -0.81}, {"member": "α-cristobalite SiO₂(101) with 4.9 OCH₃ per nm²", "note": "1s of surface O bonded to Si, and to Ga of the species; its sort is unchecked against measurements", "r²SCAN": -1.6, "HSE06": -1.61, "PBEsol": -1.53}], "agreement": {"margin": 0.1, "all methods": {"on_each_member's_sign": {"agree": 2, "disagree": 0}, "on_each_pair's_order": {"agree": 1, "disagree": 0}}, "HSE06 against r²SCAN": {"on_each_member's_sign": {"agree": 2, "disagree": 0}, "on_each_pair's_order": {"agree": 1, "disagree": 0}, "mean_difference": -0.005, "mean_absolute_difference_as_percent_of_the_mean_size": 0.4, "mean_absolute_difference_in_changes_between_members_as_percent_of_their_mean_size": 1.4}, "PBEsol against r²SCAN": {"on_each_member's_sign": {"agree": 2, "disagree": 0}, "on_each_pair's_order": {"agree": 1, "disagree": 0}, "mean_difference": 0.065, "mean_absolute_difference_as_percent_of_the_mean_size": 5.3, "mean_absolute_difference_in_changes_between_members_as_percent_of_their_mean_size": 1.4}}}]}